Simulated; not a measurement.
{"formula": "Cs2Sr2(CO3)3", "space_group": "I2_13", "property": "dielectric response", "method": {"name": "r²SCAN perturbation theory, at 0 K", "program": "dft", "known_error": "In our tests against measurements, in r²SCAN, electronic permittivities of main-group and closed-shell compounds were typically 4% too high (65 crystals)."}, "notes": ["The indices and the reflectance, at normal incidence, hold well below the gap and above the vibrations, and the polarisability is by Clausius and Mossotti's relation.", "Tensors have x along a and y in the plane of a and b, and a Born tensor is that of the atom at its site's listed position, with a row for each direction of the field. An element's sites are numbered in the structure's order.", "The listed frequencies are harmonic, at Γ and transverse, with each degenerate set given once. Stability away from Γ wasn't calculated.", "The remaining notes are on the crystal's structure and ground state.", "The gap in r²SCAN is typically 20 to 30% too narrow, by our tests."], "structure": {"cell": {"a": 10.058}, "sites": [["Cs", "8a", 0.305, 0.305, 0.305], ["Sr", "8a", 0.0468, 0.0468, 0.0468], ["C", "12b", 0.3448, 0, 0.25], ["O", "12b", 0.4732, 0, 0.25], ["O", "24c", -0.0037, 0.3612, 0.2818]], "relaxed_in": "r²SCAN", "starting_structure": "a calculated one from the Materials Project"}, "values": {"static_permittivity": null, "electronic_permittivity": 2.64, "ionic_permittivity": null, "refractive_index": 1.62, "principal_refractive_indices": [1.624, 1.624, 1.624], "birefringence": 0.0, "reflectance_below_the_gap": 0.057, "electronic_polarisability_Å3_per_formula_unit": 21.4, "static_permittivity_tensor": null, "electronic_permittivity_tensor": [[2.64, 0, 0], [0, 2.64, 0], [0, 0, 2.64]], "born_charges_e": [{"site": "Cs", "mean": 1.38, "tensor": [[1.38, 0.09, 0.06], [0.06, 1.38, 0.09], [0.09, 0.06, 1.38]]}, {"site": "Sr", "mean": 2.53, "tensor": [[2.53, -0.02, -0.06], [-0.06, 2.53, -0.02], [-0.02, -0.06, 2.53]]}, {"site": "C", "mean": 2.06, "tensor": [[2.89, 0, 0], [0, 0.27, -0.12], [0, -0.09, 3.02]]}, {"site": "O1", "mean": -1.54, "tensor": [[-2.47, 0, 0], [0, -0.91, 0.02], [0, -0.02, -1.25]]}, {"site": "O2", "mean": -1.56, "tensor": [[-0.91, 0.13, -0.03], [0.08, -2.19, 0.54], [-0.05, 0.6, -1.59]]}], "infrared_active_frequencies_cm-1": [32, 43, 71, 80, 81, 114, 124, 138, 151, 160, 164, 182, 204, 229, 241, 699, 703, 705, 872, 875, 1081, 1422, 1439, 1486], "permittivity_that_each_adds": null, "other_optical_frequencies_cm-1": [70, 78, 87, 132, 154, 173, 196, 206, 700, 701, 1084, 1085, 1423, 1459], "highest_polar_longitudinal_frequency_cm-1": 1496}, "ground_state": {"method": "r²SCAN", "program": "dft", "energy_above_hull_meV_per_atom": 2, "magnetic_order": "none"}, "notes_on_the_results": {"notes": ["The static permittivity is too unsure to count as a result. It rests on a polar vibration so soft, at 32 cm⁻¹, that a small error in the forces would change it by more than a fifth. As calculated, the static permittivity would be 12.7. The polar vibrations' mean frequency, weighted by what each adds and taken over inverse squares, is only roughly 45 cm⁻¹.", "The lowest optical vibration's kinetic energy is 45% O and 43% Cs, and the highest one's 72% C and 28% O."]}, "run_times": {"this_property": ["r²SCAN DFPT Γ-point phonons, permittivity and Born charges with their ground state (32 atoms, 3×3×3 k-mesh, further k-points of its own for the field's response): 84 s on 16 vCPUs (AMD EPYC)."]}}